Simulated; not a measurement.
{"material": "Pd(111) on Ca-ended CaZrO₃(010) (orthorhombic perovskite structure)", "family": "metal films on oxides and halides", "design": {"metal": "Pd(111)", "substrate": "CaZrO3(010):Ca"}, "interface": "Pd(111) on Ca-ended CaZrO₃(010) (orthorhombic perovskite structure)", "metal_structure": "fcc", "model": "A clean film on a clean face, at 0 K. It is strained to a common cell with at least six of its atoms to a layer, and never to a smaller one or a multiple of that, even where the two lattices match, so it usually meets the face at many different sites. The work of adhesion is the work to part them, or twice the metal's surface energy if that is less. The contact angle follows from it by the Young–Dupré equation.", "method": "r²SCAN+rVV10 with PAW at 450 eV, in the DFT code. The learned potential PET-MAD searched for the face's reconstruction and the film's placing, and DFT relaxed the lowest that it found, with the ceramic's lower half held and the film's outer layers rigid. There is no dipole correction. Each material's crystal and surface energy, and an insulator's band edges, were calculated once beforehand, and aren't among this design's timed runs.", "check_against_measurements": {"summary": "The work of adhesion was compared with published wetting, mostly read at second hand (Harding 1970, Ogino 1973, Li 1992, Gladkikh 2015, and others). Nearly all is of liquid drops, whose works were divided by 0.78, the median ratio of the liquids' measured tensions to the calculated surface energies. On 46 pairs, changes were 0.73 J/m² off, against 0.84 for predicting none, but changes of substrate alone were no better than predicting none, and Fe, Co and Ni on silica came out about 1 J/m² too low. So the least change is supported only for a change of metal. A single contact angle, fitted to all pairs, does better, at 0.60. Pairs that reacted in the laboratory were left out, though some are allowed here, such as Ti on MgO. The angle was not scored, and the height and the barrier are unchecked. Three pairs that were found later, on Y₂O₃ and BaTiO₃, were missed by 0.4 to 0.6 J/m², and leave those figures nearly as they are. Only 16 of the listed crystals were compared, so the rest are unchecked, as are films of Sb, Bi and compounds.", "properties": {"work of adhesion": {"bar": "missed, with an error in a change of 0.73 J/m² where at most 0.45 was allowed, and 73% of signs right where 80% were needed", "least_change_taken_as_resolved": "0.8 J/m²"}}, "failed": {"a work of adhesion's change between two substrates": "an error in a change of 0.68 J/m², against a bar of 0.45 and 0.60 for predicting no change"}}, "warnings": ["This face's ending names its highest atoms, or an ionic crystal's highest cation, which needn't make up its whole outer plane."], "work_of_adhesion_J_per_m2": 1.31, "work_to_part_J_per_m2": 1.31, "work_to_part_before_sides_relax_J_per_m2": 1.53, "work_to_part_by_PET_MAD_J_per_m2": 0.98, "given_back_as_sides_relax_J_per_m2": {"film": 0.13, "ceramic": 0.09}, "contact_angle_degrees": 108, "metal_surface_energy_J_per_m2": 1.89, "ceramic_surface_energy_mean_of_both_faces_J_per_m2": 1.48, "first_layer_above_highest_ceramic_atom_angstrom": 2.26, "first_layer_to_nearest_ceramic_atom": {"Pd–Ca": {"least_angstrom": 2.72, "mean_angstrom": 2.98, "film_atoms": 14, "film_atoms_near_the_least": 10, "near_means_within_angstrom": 0.35}, "Pd–O": {"least_angstrom": 2.15, "mean_angstrom": 2.88, "film_atoms": 14, "film_atoms_near_the_least": 6, "near_means_within_angstrom": 0.35}, "Pd–Zr": {"least_angstrom": 4.12, "mean_angstrom": 4.55, "film_atoms": 14, "film_atoms_near_the_least": 6, "near_means_within_angstrom": 0.35}}, "in_the_top_angstrom_of_a_cell_of_the_bare_face": "2 O and 2 Ca", "area_angstrom2": 96.1, "film_principal_strains": [0.0673, -0.0195], "angle_as_laid_between_film_shortest_in_plane_bond_and_face_shortest_repeat_degrees": 0.0, "k_mesh": [5, 2, 1], "electron_barrier_with_HSE06_edges_eV": 2.68, "ceramic_HSE06_gap_on_its_mesh_eV": 5.66, "barrier_range_over_the_middle_atoms_eV": 0.21, "barrier_definition": "The bulk's HSE06 conduction edge, lined up on the electrostatic potential at the slab's middle atoms, less the slab's r²SCAN+rVV10 Fermi level. The range is the span of those atoms' line-ups. That span is between single sites of a thin, relaxed slab, and isn't the mean's error. In 173 test designs the innermost atoms alone moved the mean by at most about 0.25 eV.", "bulk_HSE06_and_r2SCAN_edges_seconds_on_16_CPUs": 69, "crystals": ["CaZrO₃ is indexed in Pnma, with a = 5.755 Å, b = 7.991 Å, c = 5.565 Å, as DFT relaxed it. It started from the Crystallography Open Database's entry 1532747, which PET-MAD relaxed first."], "structure_relaxed_by_PET_MAD": {"cell_angstrom": [[5.565, 0.0, 0.0], [0.0, 17.266, 0.0], [0.0, 0.0, 34.412]], "elements": ["Ca", "Ca", "Ca", "Ca", "Ca", "Ca", "O", "O", "O", "O", "O", "O", "O", "O", "O", "O", "O", "O", "Zr", "Zr", "Zr", "Zr", "Zr", "Zr", "O", "O", "O", "O", "O", "O", "Ca", "Ca", "Ca", "Ca", "Ca", "Ca", "O", "O", "O", "O", "O", "O", "O", "O", "O", "O", "O", "O", "Zr", "Zr", "Zr", "Zr", "Zr", "Zr", "O", "O", "O", "O", "O", "O", "Ca", "Ca", "Ca", "Ca", "Ca", "Ca", "O", "O", "O", "O", "O", "O", "O", "O", "O", "O", "O", "O", "Zr", "Zr", "Zr", "Zr", "Zr", "Zr", "O", "O", "O", "O", "O", "O", "Ca", "Ca", "Ca", "Ca", "Ca", "Ca", "O", "O", "O", "O", "O", "O", "O", "O", "O", "O", "O", "O", "Zr", "Zr", "Zr", "Zr", "Zr", "Zr", "O", "O", "O", "O", "O", "O", "Pd", "Pd", "Pd", "Pd", "Pd", "Pd", "Pd", "Pd", "Pd", "Pd", "Pd", "Pd", "Pd", "Pd", "Pd", "Pd", "Pd", "Pd", "Pd", "Pd", "Pd", "Pd", "Pd", "Pd", "Pd", "Pd", "Pd", "Pd", "Pd", "Pd", "Pd", "Pd", "Pd", "Pd", "Pd", "Pd", "Pd", "Pd", "Pd", "Pd", "Pd", "Pd", "Pd", "Pd", "Pd", "Pd", "Pd", "Pd", "Pd", "Pd", "Pd", "Pd", "Pd", "Pd", "Pd", "Pd"], "positions_angstrom": [[2.829, 16.853, 19.77], [2.766, 5.512, 19.741], [2.836, 11.212, 19.711], [5.587, 14.014, 19.709], [5.502, 2.494, 19.814], [5.514, 8.374, 19.724], [3.35, 14.457, 19.871], [3.309, 3.241, 19.922], [3.276, 8.905, 19.86], [5.083, 11.671, 19.855], [5.066, 0.071, 19.932], [4.968, 6.121, 19.878], [1.72, 12.606, 18.245], [1.71, 1.123, 18.386], [1.68, 6.891, 18.271], [1.122, 15.496, 18.302], [1.023, 3.997, 18.35], [1.05, 9.731, 18.225], [2.814, 14.34, 17.908], [2.762, 2.88, 17.993], [2.771, 8.621, 17.894], [0.021, 17.226, 17.959], [-0.038, 5.749, 17.948], [0.007, 11.475, 17.876], [3.868, 16.122, 17.482], [3.821, 4.637, 17.463], [3.836, 10.39, 17.439], [4.53, 13.251, 17.431], [4.49, 1.743, 17.572], [4.472, 7.507, 17.426], [2.833, 11.794, 15.866], [2.854, 0.296, 15.924], [2.817, 6.041, 15.894], [5.529, 14.681, 15.874], [5.495, 3.159, 15.955], [5.51, 8.908, 15.878], [2.209, 14.126, 15.863], [2.199, 2.628, 15.908], [2.191, 8.378, 15.853], [0.593, 17.026, 15.892], [0.562, 5.495, 15.887], [0.592, 11.242, 15.846], [4.487, 13.246, 14.317], [4.471, 1.728, 14.368], [4.482, 7.489, 14.314], [3.873, 16.123, 14.341], [3.854, 4.613, 14.327], [3.869, 10.364, 14.315], [0.003, 0.004, 13.902], [-0.005, 5.744, 13.897], [0.001, 11.502, 13.876], [2.789, 14.386, 13.887], [2.774, 2.876, 13.91], [2.783, 8.623, 13.878], [1.094, 15.536, 13.428], [1.093, 4.019, 13.421], [1.101, 9.781, 13.398], [1.692, 12.658, 13.413], [1.684, 1.149, 13.419], [1.684, 6.894, 13.419], [2.706, 16.966, 11.866], [2.706, 5.455, 11.866], [2.706, 11.21, 11.866], [0.076, 14.088, 11.866], [0.076, 2.578, 11.866], [0.076, 8.333, 11.866], [3.387, 14.631, 11.866], [3.387, 3.12, 11.866], [3.387, 8.875, 11.866], [4.96, 11.753, 11.866], [4.96, 0.242, 11.866], [4.96, 5.998, 11.866], [1.654, 12.692, 10.366], [1.654, 1.182, 10.366], [1.654, 6.937, 10.366], [1.128, 15.57, 10.365], [1.128, 4.059, 10.365], [1.128, 9.814, 10.365], [2.785, 14.374, 9.888], [2.785, 2.863, 9.888], [2.785, 8.618, 9.888], [5.562, 17.251, 9.888], [5.562, 5.741, 9.888], [5.562, 11.496, 9.888], [3.899, 16.094, 9.385], [3.899, 4.584, 9.385], [3.899, 10.339, 9.385], [4.448, 13.217, 9.384], [4.448, 1.706, 9.384], [4.448, 7.461, 9.384], [2.939, 11.764, 7.749], [2.939, 0.254, 7.749], [2.939, 6.009, 7.749], [5.408, 14.642, 7.749], [5.408, 3.131, 7.749], [5.408, 8.887, 7.749], [2.148, 14.167, 7.872], [2.148, 2.656, 7.872], [2.148, 8.412, 7.872], [0.634, 17.045, 7.872], [0.634, 5.534, 7.872], [0.634, 11.289, 7.872], [4.364, 13.085, 6.319], [4.364, 1.574, 6.319], [4.364, 7.33, 6.319], [3.983, 15.962, 6.319], [3.983, 4.452, 6.319], [3.983, 10.207, 6.319], [0.129, 0.012, 5.963], [0.129, 5.768, 5.963], [0.129, 11.523, 5.963], [2.654, 14.4, 5.963], [2.654, 2.89, 5.963], [2.654, 8.645, 5.963], [1.073, 15.51, 5.5], [1.073, 3.999, 5.5], [1.073, 9.754, 5.5], [1.71, 12.632, 5.5], [1.71, 1.121, 5.5], [1.71, 6.876, 5.5], [4.168, 18.757, 22.362], [6.976, 18.792, 22.335], [5.868, 21.287, 22.322], [4.688, 23.681, 22.045], [8.631, 21.133, 22.1], [7.419, 23.742, 22.331], [6.222, 26.256, 22.368], [5.01, 28.736, 22.009], [8.945, 26.172, 22.02], [7.741, 28.682, 22.4], [6.531, 31.163, 22.357], [5.349, 16.425, 22.005], [9.214, 31.21, 22.024], [8.094, 16.329, 22.446], [3.878, 17.269, 24.536], [6.613, 17.235, 24.492], [5.501, 19.751, 24.513], [4.292, 22.23, 24.404], [8.284, 19.754, 24.493], [7.125, 22.197, 24.496], [5.889, 24.64, 24.476], [4.667, 27.183, 24.371], [8.736, 24.717, 24.409], [7.507, 27.113, 24.534], [6.258, 29.57, 24.495], [5.039, 32.112, 24.367], [9.12, 29.672, 24.41], [7.849, 32.024, 24.546], [3.663, 15.68, 26.666], [6.445, 15.68, 26.666], [5.253, 18.146, 26.666], [4.06, 20.613, 26.666], [8.035, 18.146, 26.666], [6.843, 20.613, 26.666], [5.65, 23.079, 26.666], [4.458, 25.546, 26.666], [8.433, 23.079, 26.666], [7.24, 25.546, 26.666], [6.048, 28.012, 26.666], [4.855, 30.479, 26.666], [8.83, 28.012, 26.666], [7.638, 30.479, 26.666], [3.928, 18.968, 28.912], [6.71, 18.968, 28.912], [5.518, 21.435, 28.912], [4.325, 23.902, 28.912], [8.3, 21.435, 28.912], [7.108, 23.902, 28.912], [5.915, 26.368, 28.912], [4.723, 28.835, 28.912], [8.698, 26.368, 28.912], [7.505, 28.835, 28.912], [6.313, 31.301, 28.912], [5.12, 16.502, 28.912], [9.095, 31.301, 28.912], [7.903, 16.502, 28.912]]}, "structure_relaxed_by_DFT": {"cell_angstrom": [[5.565, 0.0, 0.0], [0.0, 17.266, 0.0], [0.0, 0.0, 34.412]], "elements": ["Ca", "Ca", "Ca", "Ca", "Ca", "Ca", "O", "O", "O", "O", "O", "O", "O", "O", "O", "O", "O", "O", "Zr", "Zr", "Zr", "Zr", "Zr", "Zr", "O", "O", "O", "O", "O", "O", "Ca", "Ca", "Ca", "Ca", "Ca", "Ca", "O", "O", "O", "O", "O", "O", "O", "O", "O", "O", "O", "O", "Zr", "Zr", "Zr", "Zr", "Zr", "Zr", "O", "O", "O", "O", "O", "O", "Ca", "Ca", "Ca", "Ca", "Ca", "Ca", "O", "O", "O", "O", "O", "O", "O", "O", "O", "O", "O", "O", "Zr", "Zr", "Zr", "Zr", "Zr", "Zr", "O", "O", "O", "O", "O", "O", "Ca", "Ca", "Ca", "Ca", "Ca", "Ca", "O", "O", "O", "O", "O", "O", "O", "O", "O", "O", "O", "O", "Zr", "Zr", "Zr", "Zr", "Zr", "Zr", "O", "O", "O", "O", "O", "O", "Pd", "Pd", "Pd", "Pd", "Pd", "Pd", "Pd", "Pd", "Pd", "Pd", "Pd", "Pd", "Pd", "Pd", "Pd", "Pd", "Pd", "Pd", "Pd", "Pd", "Pd", "Pd", "Pd", "Pd", "Pd", "Pd", "Pd", "Pd", "Pd", "Pd", "Pd", "Pd", "Pd", "Pd", "Pd", "Pd", "Pd", "Pd", "Pd", "Pd", "Pd", "Pd", "Pd", "Pd", "Pd", "Pd", "Pd", "Pd", "Pd", "Pd", "Pd", "Pd", "Pd", "Pd", "Pd", "Pd"], "positions_angstrom": [[2.832, 16.882, 19.707], [2.766, 5.5, 19.682], [2.824, 11.202, 19.661], [5.588, 14.025, 19.664], [5.515, 2.509, 19.756], [5.535, 8.357, 19.672], [3.379, 14.525, 19.851], [3.34, 3.258, 19.885], [3.325, 8.931, 19.831], [5.04, 11.714, 19.832], [5.038, 0.141, 19.898], [4.936, 6.134, 19.847], [1.703, 12.653, 18.275], [1.702, 1.156, 18.375], [1.664, 6.931, 18.29], [1.131, 15.536, 18.316], [1.039, 4.031, 18.352], [1.081, 9.781, 18.26], [2.813, 14.361, 17.879], [2.766, 2.892, 17.946], [2.778, 8.632, 17.862], [0.024, 17.246, 17.914], [-0.036, 5.758, 17.907], [0.007, 11.494, 17.852], [3.859, 16.16, 17.467], [3.808, 4.675, 17.445], [3.835, 10.419, 17.421], [4.536, 13.287, 17.42], [4.5, 1.777, 17.538], [4.489, 7.542, 17.412], [2.841, 11.81, 15.827], [2.858, 0.31, 15.876], [2.821, 6.055, 15.846], [5.524, 14.694, 15.833], [5.495, 3.174, 15.899], [5.507, 8.926, 15.836], [2.206, 14.143, 15.864], [2.197, 2.644, 15.899], [2.187, 8.394, 15.853], [0.597, 17.038, 15.884], [0.567, 5.511, 15.883], [0.599, 11.26, 15.848], [4.48, 13.242, 14.319], [4.467, 1.726, 14.36], [4.474, 7.485, 14.316], [3.88, 16.12, 14.34], [3.865, 4.608, 14.328], [3.877, 10.361, 14.318], [0.001, 0.007, 13.878], [-0.007, 5.748, 13.876], [0.001, 11.507, 13.86], [2.791, 14.391, 13.869], [2.779, 2.88, 13.886], [2.785, 8.629, 13.862], [1.087, 15.527, 13.437], [1.085, 4.011, 13.432], [1.091, 9.771, 13.412], [1.699, 12.65, 13.425], [1.693, 1.14, 13.428], [1.694, 6.885, 13.432], [2.706, 16.966, 11.866], [2.706, 5.455, 11.866], [2.706, 11.21, 11.866], [0.076, 14.088, 11.866], [0.076, 2.578, 11.866], [0.076, 8.333, 11.866], [3.387, 14.631, 11.866], [3.387, 3.12, 11.866], [3.387, 8.875, 11.866], [4.96, 11.753, 11.866], [4.96, 0.242, 11.866], [4.96, 5.998, 11.866], [1.654, 12.692, 10.366], [1.654, 1.182, 10.366], [1.654, 6.937, 10.366], [1.128, 15.57, 10.365], [1.128, 4.059, 10.365], [1.128, 9.814, 10.365], [2.785, 14.374, 9.888], [2.785, 2.863, 9.888], [2.785, 8.618, 9.888], [5.562, 17.251, 9.888], [5.562, 5.741, 9.888], [5.562, 11.496, 9.888], [3.899, 16.094, 9.385], [3.899, 4.584, 9.385], [3.899, 10.339, 9.385], [4.448, 13.217, 9.384], [4.448, 1.706, 9.384], [4.448, 7.461, 9.384], [2.939, 11.764, 7.749], [2.939, 0.254, 7.749], [2.939, 6.009, 7.749], [5.408, 14.642, 7.749], [5.408, 3.131, 7.749], [5.408, 8.887, 7.749], [2.148, 14.167, 7.872], [2.148, 2.656, 7.872], [2.148, 8.412, 7.872], [0.634, 17.045, 7.872], [0.634, 5.534, 7.872], [0.634, 11.289, 7.872], [4.364, 13.085, 6.319], [4.364, 1.574, 6.319], [4.364, 7.33, 6.319], [3.983, 15.962, 6.319], [3.983, 4.452, 6.319], [3.983, 10.207, 6.319], [0.129, 0.012, 5.963], [0.129, 5.768, 5.963], [0.129, 11.523, 5.963], [2.654, 14.4, 5.963], [2.654, 2.89, 5.963], [2.654, 8.645, 5.963], [1.073, 15.51, 5.5], [1.073, 3.999, 5.5], [1.073, 9.754, 5.5], [1.71, 12.632, 5.5], [1.71, 1.121, 5.5], [1.71, 6.876, 5.5], [4.138, 18.8, 22.262], [6.962, 18.833, 22.257], [5.81, 21.316, 22.242], [4.667, 23.724, 22.005], [8.583, 21.191, 22.069], [7.409, 23.788, 22.246], [6.173, 26.287, 22.295], [4.992, 28.782, 21.974], [8.913, 26.204, 21.979], [7.726, 28.723, 22.318], [6.504, 31.194, 22.293], [5.343, 16.455, 21.954], [9.19, 31.224, 21.973], [8.082, 16.368, 22.359], [3.897, 17.264, 24.422], [6.617, 17.231, 24.401], [5.495, 19.734, 24.408], [4.298, 22.213, 24.338], [8.288, 19.747, 24.414], [7.136, 22.18, 24.378], [5.891, 24.624, 24.376], [4.67, 27.174, 24.304], [8.755, 24.705, 24.32], [7.515, 27.103, 24.418], [6.254, 29.561, 24.401], [5.045, 32.105, 24.294], [9.129, 29.673, 24.313], [7.86, 32.026, 24.438], [3.662, 15.661, 26.552], [6.445, 15.661, 26.552], [5.252, 18.128, 26.552], [4.06, 20.594, 26.552], [8.034, 18.128, 26.552], [6.842, 20.594, 26.552], [5.65, 23.061, 26.552], [4.457, 25.527, 26.552], [8.432, 23.061, 26.552], [7.24, 25.527, 26.552], [6.047, 27.994, 26.552], [4.855, 30.46, 26.552], [8.83, 27.994, 26.552], [7.637, 30.46, 26.552], [3.927, 18.95, 28.799], [6.71, 18.95, 28.799], [5.517, 21.416, 28.799], [4.325, 23.883, 28.799], [8.299, 21.416, 28.799], [7.107, 23.883, 28.799], [5.914, 26.35, 28.799], [4.722, 28.816, 28.799], [8.697, 26.35, 28.799], [7.504, 28.816, 28.799], [6.312, 31.283, 28.799], [5.12, 16.483, 28.799], [9.094, 31.283, 28.799], [7.902, 16.483, 28.799]]}, "run_times": ["search of a film's placings with PET-MAD (176 atoms): 139 s on 16 vCPUs (AMD EPYC).", "r²SCAN+rVV10 relaxation of a slab, 5 runs (56 to 176 atoms): 61 to 795 s each on 16 vCPUs (AMD EPYC, Intel Xeon).", "r²SCAN+rVV10 levels of a slab (176 atoms): 221 s on 16 vCPUs (AMD EPYC)."]}